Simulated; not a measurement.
{"material": "amorphous P₀.₇Ti₀.₃O₂.₃₅ on 4H-SiC", "family": "amorphous insulators on GaN and silicon carbide", "design": {"channel": "4H-SiC", "host": "P", "guest": "Ti", "share": 0.3, "nitrogen": 0}, "what": "one cell of amorphous P₀.₇Ti₀.₃O₂.₃₅", "formula": "Ti10O75P22", "method": "Quenched from the melt with the learned potential PET-MAD, which also gave the vibrations, and relaxed with its cell in r²SCAN (our DFT code). The gap with vibrations is from one snapshot, so its difference from the gap at rest is noisy. A gap is at Γ. It passes over one filled level for every 20 anions, and up to as many empty ones that are spread over fewer than ten atoms. The optical permittivity is from r²SCAN in VASP.", "check_against_measurements": {"summary": "Barriers for holes were compared with 18 photoemission values from three groups, mostly of simple oxides on GaN. A change of insulator within one group's values was 0.63 eV off, against 1.03 eV for predicting no change, but among the metal oxides alone it was hardly better than predicting no change. Barriers for electrons failed the same check (1.6 eV off, no better than no change), and oxynitrides, the interface's own dipole and the other properties are unchecked.", "properties": {"barrier for holes": {"bar": "missed, with an error in a change of 0.63 eV, where 0.5 was allowed and predicting no change gives 1.03", "least_change_taken_as_resolved": "0.65 eV"}}, "failed": {"barrier for electrons": "an error in a change of 1.63 eV, against a bar of 0.50 and 1.60 for predicting no change"}}, "known_limit": "Against 12 measured cases on GaN and SiC, ten of this method's conduction edges were within about 0.8 eV, as often high as low. MgO's was about 3 eV too low, and that of an oxide of Al and Ti 1.5 eV too high. So a change in the barrier for electrons between insulators was no better than predicting none.", "caveats": ["By our own rule, a cell is partly crystallised if its cations' strongest Bragg peak is over half a perfect crystal's. Glassy ones have 0.15 to 0.4 of it, and some lie between.", "The hybrid's gaps of these glasses can miss those of real films by about 2 eV either way. Silica's is 9.9 eV against a measured 8.9 (Afanas'ev and Stesmans, 2000), and MgO's barriers on GaN are 2.3 eV for holes and 0.1 for electrons, against a measured 1.2 and 2.8 (Supardan and colleagues, 2019)."], "quench_ps": 14.1, "partly_crystallised": false, "density_g_cm3": 2.545, "optical_permittivity_zz": 2.88, "gap_ev": {"r2scan": 3.326, "hse06": 4.631, "dielectric_dependent_pbe0": 6.403, "dielectric_dependent_pbe0_with_vibrations": 6.259}, "cations": {"P": {"anions_around": 4.0, "median_bond_angstrom": 1.539}, "Ti": {"anions_around": 5.6, "median_bond_angstrom": 1.951}}, "largest_force_left_ev_angstrom": 0.042, "structure_from_learned_potential": {"lattice_angstrom": [[11.708, 0.0, 0.0], [0.0, 11.708, 0.0], [0.0, 0.0, 11.708]], "sites_fractional": [["O", 0.3171, 0.4605, 0.5187], ["O", 0.7385, 0.1608, 0.062], ["O", 0.9372, 0.2591, 0.1708], ["O", 0.0111, 0.0084, 0.8968], ["O", 0.8762, 0.8905, 0.6378], ["O", 0.0499, 0.7908, 0.5572], ["P", 0.3594, 0.3426, 0.5788], ["P", 0.3133, 0.6837, 0.272], ["Ti", 0.1092, 0.2645, 0.6891], ["P", 0.7701, 0.5528, 0.0967], ["P", 0.9735, 0.2339, 0.5174], ["P", 0.604, 0.0301, 0.4507], ["P", 0.2357, 0.4701, 0.4103], ["O", 0.2303, 0.7728, 0.2523], ["O", 0.8543, 0.5767, 0.7937], ["O", 0.6281, 0.1605, 0.4553], ["P", 0.9724, 0.7102, 0.4744], ["O", 0.259, 0.3769, 0.3267], ["O", 0.5513, 0.4232, 0.8591], ["Ti", 0.9545, 0.4957, 0.4233], ["O", 0.7128, 0.9701, 0.4778], ["O", 0.4594, 0.4834, 0.042], ["O", 0.08, 0.3764, 0.7952], ["P", 0.9515, 0.3869, 0.1558], ["O", 0.6489, 0.7538, 0.4164], ["O", 0.2147, 0.9578, 0.8721], ["O", 0.246, 0.7195, 0.8007], ["O", 0.9558, 0.2312, 0.6516], ["O", 0.4122, 0.5885, 0.7521], ["O", 0.6176, 0.0139, 0.9144], ["O", 0.2294, 0.1058, 0.0285], ["P", 0.6614, 0.494, 0.449], ["O", 0.125, 0.9306, 0.0621], ["Ti", 0.5808, 0.1482, 0.9968], ["O", 0.6431, 0.2021, 0.855], ["O", 0.4194, 0.1809, 0.9669], ["O", 0.977, 0.4512, 0.2648], ["O", 0.6396, 0.6079, 0.7796], ["P", 0.9966, 0.9421, 0.0185], ["O", 0.782, 0.759, 0.8451], ["O", 0.8529, 0.6236, 0.0317], ["O", 0.6227, 0.5179, 0.5711], ["O", 0.2712, 0.5888, 0.3601], ["Ti", 0.8264, 0.1362, 0.1714], ["O", 0.5267, 0.2559, 0.2919], ["O", 0.3434, 0.9137, 0.0436], ["O", 0.0493, 0.5808, 0.9151], ["O", 0.0016, 0.7642, 0.7678], ["P", 0.7579, 0.6622, 0.763], ["O", 0.927, 0.1419, 0.4467], ["O", 0.14, 0.1312, 0.7766], ["P", 0.6193, 0.9716, 0.2141], ["O", 0.4336, 0.7136, 0.313], ["O", 0.3299, 0.6045, 0.1541], ["Ti", 0.5376, 0.5044, 0.7174], ["O", 0.8675, 0.7819, 0.4468], ["O", 0.5878, 0.3172, 0.0452], ["O", 0.4629, 0.3788, 0.6488], ["O", 0.6488, 0.3579, 0.4399], ["O", 0.7422, 0.0107, 0.2336], ["O", 0.3883, 0.2618, 0.4845], ["P", 0.111, 0.0116, 0.809], ["O", 0.5305, 0.6708, 0.1172], ["O", 0.0356, 0.4105, 0.0609], ["O", 0.5795, 0.5438, 0.361], ["O", 0.3343, 0.2547, 0.1477], ["O", 0.7845, 0.5204, 0.4207], ["P", 0.3182, 0.6269, 0.8397], ["Ti", 0.7377, 0.8158, 0.5377], ["P", 0.6367, 0.2549, 0.3563], ["Ti", 0.1261, 0.4427, 0.9229], ["O", 0.611, 0.8538, 0.6425], ["O", 0.9544, 0.8249, 0.995], ["P", 0.681, 0.0799, 0.8155], ["O", 0.2649, 0.5157, 0.8854], ["O", 0.7418, 0.2369, 0.2864], ["P", 0.5708, 0.4274, 0.9863], ["O", 0.8248, 0.4312, 0.1201], ["P", 0.5284, 0.9526, 0.6635], ["O", 0.9336, 0.0209, 0.0959], ["O", 0.0796, 0.946, 0.6987], ["O", 0.6702, 0.5155, 0.0099], ["P", 0.2421, 0.9738, 0.0088], ["O", 0.9258, 0.355, 0.4811], ["O", 0.3943, 0.6679, 0.9526], ["P", 0.9898, 0.8439, 0.6682], ["O", 0.6034, 0.0585, 0.704], ["O", 0.3089, 0.1078, 0.3271], ["O", 0.9483, 0.603, 0.5478], ["O", 0.8015, 0.0579, 0.7964], ["O", 0.2664, 0.306, 0.6616], ["O", 0.0217, 0.6608, 0.3668], ["O", 0.1069, 0.2496, 0.5253], ["Ti", 0.9344, 0.6806, 0.8967], ["O", 0.4205, 0.9345, 0.7212], ["O", 0.1165, 0.476, 0.4554], ["O", 0.5522, 0.0022, 0.3323], ["P", 0.4308, 0.6135, 0.0672], ["Ti", 0.3567, 0.2353, 0.3137], ["P", 0.3098, 0.221, 0.0267], ["O", 0.5047, 0.0036, 0.5329], ["O", 0.2366, 0.3067, 0.9647], ["O", 0.7239, 0.6086, 0.2014], ["O", 0.5559, 0.0425, 0.1272], ["O", 0.7629, 0.6938, 0.6356], ["O", 0.6142, 0.844, 0.2055], ["Ti", 0.5942, 0.6966, 0.2864]]}, "structure_after_r2scan": {"lattice_angstrom": [[11.395, 0.27, 0.014], [0.27, 11.916, -0.344], [0.014, -0.344, 11.358]], "sites_fractional": [["O", 0.3177, 0.4522, 0.5319], ["O", 0.7565, 0.1557, 0.0883], ["O", 0.949, 0.258, 0.1669], ["O", 0.0113, 0.9978, 0.9053], ["O", 0.8603, 0.8827, 0.6513], ["O", 0.0351, 0.7774, 0.5524], ["P", 0.3628, 0.3313, 0.5775], ["P", 0.2975, 0.6909, 0.2986], ["Ti", 0.1083, 0.2422, 0.6652], ["P", 0.7715, 0.5531, 0.1043], ["P", 0.9911, 0.2218, 0.4679], ["P", 0.6013, 0.0431, 0.4566], ["P", 0.2373, 0.4746, 0.4208], ["O", 0.199, 0.7712, 0.2954], ["O", 0.8556, 0.5798, 0.7847], ["O", 0.631, 0.1696, 0.4563], ["P", 0.9491, 0.7029, 0.4688], ["O", 0.2616, 0.3879, 0.3233], ["O", 0.5409, 0.421, 0.8704], ["Ti", 0.9508, 0.489, 0.4169], ["O", 0.7088, 0.9777, 0.4914], ["O", 0.4553, 0.4854, 0.0657], ["O", 0.0675, 0.3592, 0.7684], ["P", 0.9584, 0.3808, 0.1473], ["O", 0.6228, 0.7699, 0.4366], ["O", 0.2192, 0.9519, 0.8557], ["O", 0.2266, 0.7062, 0.8115], ["O", 0.9623, 0.1991, 0.5995], ["O", 0.4061, 0.5854, 0.7476], ["O", 0.6619, 0.0309, 0.9029], ["O", 0.2448, 0.1025, 0.0136], ["P", 0.6453, 0.4936, 0.4451], ["O", 0.1516, 0.9286, 0.0587], ["Ti", 0.6101, 0.1515, 0.0096], ["O", 0.6753, 0.2218, 0.8736], ["O", 0.441, 0.1776, 0.9646], ["O", 0.9962, 0.4508, 0.255], ["O", 0.6355, 0.5973, 0.797], ["P", 0.0155, 0.9338, 0.0295], ["O", 0.7726, 0.7525, 0.8681], ["O", 0.8565, 0.6159, 0.0372], ["O", 0.613, 0.518, 0.5754], ["O", 0.2792, 0.5921, 0.3865], ["Ti", 0.851, 0.1339, 0.2041], ["O", 0.5284, 0.2307, 0.2723], ["O", 0.3718, 0.9129, 0.0172], ["O", 0.0486, 0.5654, 0.9066], ["O", 0.9973, 0.7596, 0.7717], ["P", 0.7468, 0.6613, 0.7744], ["O", 0.9509, 0.1408, 0.3726], ["O", 0.1213, 0.1215, 0.7704], ["P", 0.6338, 0.9699, 0.2188], ["O", 0.4192, 0.7318, 0.3279], ["O", 0.3127, 0.617, 0.1695], ["Ti", 0.5365, 0.4951, 0.7234], ["O", 0.8432, 0.7788, 0.4467], ["O", 0.596, 0.3231, 0.0609], ["O", 0.4679, 0.3627, 0.653], ["O", 0.605, 0.3671, 0.4263], ["O", 0.7533, 0.0146, 0.2538], ["O", 0.3925, 0.256, 0.471], ["P", 0.1043, 0.005, 0.8057], ["O", 0.5175, 0.6793, 0.127], ["O", 0.0353, 0.3946, 0.0407], ["O", 0.5671, 0.56, 0.364], ["O", 0.3254, 0.2681, 0.1329], ["O", 0.7735, 0.4968, 0.4144], ["P", 0.3065, 0.6142, 0.8416], ["Ti", 0.7172, 0.8268, 0.5575], ["P", 0.6295, 0.2547, 0.3521], ["Ti", 0.1239, 0.4249, 0.9025], ["O", 0.5943, 0.8897, 0.6649], ["O", 0.9755, 0.8176, 0.0066], ["P", 0.7123, 0.1078, 0.8089], ["O", 0.2642, 0.499, 0.8719], ["O", 0.7494, 0.2506, 0.2999], ["P", 0.5694, 0.4273, 0.0001], ["O", 0.8268, 0.4309, 0.1242], ["P", 0.5244, 0.0023, 0.679], ["O", 0.9543, 0.0124, 0.1183], ["O", 0.0702, 0.9335, 0.6938], ["O", 0.6669, 0.5165, 0.0185], ["P", 0.2627, 0.9718, 0.9919], ["O", 0.936, 0.3424, 0.4527], ["O", 0.3787, 0.6536, 0.9611], ["P", 0.9803, 0.834, 0.6717], ["O", 0.6179, 0.0961, 0.7028], ["O", 0.2946, 0.1142, 0.295], ["O", 0.9242, 0.6018, 0.543], ["O", 0.833, 0.09, 0.7677], ["O", 0.2677, 0.2883, 0.6554], ["O", 0.0007, 0.6467, 0.3577], ["O", 0.125, 0.2353, 0.4887], ["Ti", 0.9357, 0.675, 0.9012], ["O", 0.4162, 0.0137, 0.7465], ["O", 0.1142, 0.4829, 0.4686], ["O", 0.5506, 0.0075, 0.3345], ["P", 0.4185, 0.615, 0.0821], ["Ti", 0.3503, 0.2356, 0.297], ["P", 0.3192, 0.2171, 0.0088], ["O", 0.4964, 0.0336, 0.5415], ["O", 0.2433, 0.2914, 0.9333], ["O", 0.7239, 0.6147, 0.2133], ["O", 0.5766, 0.0299, 0.1196], ["O", 0.7319, 0.7029, 0.6497], ["O", 0.6324, 0.8435, 0.2144], ["Ti", 0.5851, 0.7095, 0.2961]]}, "run_times": ["r²SCAN and HSE06 on the channel's crystal in our DFT code (8 atoms): 8 s on 16 vCPUs (Intel Xeon).", "melt, quench and vibrations of the glass with PET-MAD, 6 runs (107 atoms): 1,302 to 2,799 s each on 4 vCPUs (AMD EPYC, Intel Xeon).", "r²SCAN relaxation of the glass in our DFT code, 6 runs (107 atoms): 359 to 962 s each on 16 vCPUs (AMD EPYC).", "levels of the glass in our DFT code, once with HSE06 and twice with dielectric-dependent PBE0, 6 runs (107 atoms): 219 to 554 s each on 16 vCPUs (AMD EPYC, Intel Xeon).", "melt and quench of the insulator on the channel with PET-MAD, 10 runs (284 atoms): 1,293 to 3,192 s each on 16 vCPUs (AMD EPYC).", "r²SCAN relaxation of the stack in our DFT code, 10 runs (380 atoms): 332 to 825 s each on 16 vCPUs (AMD EPYC, Intel Xeon)."]}